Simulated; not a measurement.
{"formula": "Ba2BiSbO6", "space_group": "R-3", "property": "self-trapping of a carrier as a small polaron", "of": {"carrier": "hole"}, "method": {"name": "r²SCAN supercell at one k-point, searched from several distortions in PBEsol, with the carrier's self-interaction avoided by taking its energy from an orbital of the distorted, neutral cell and its forces from a run with a twentieth of it", "program": "VASP 6.6.1, with our DFT code for the permittivities", "known_error": "In 34 cases in oxides and halides, of which only three were free holes, it agreed with measurement on whether a carrier traps itself."}, "notes": ["A starting distortion around a single atom was calculated for O and Bi, and for no other element.", "The values leave out spin–orbit coupling.", "The remaining notes are on the crystal's structure and ground state.", "With spin–orbit coupling a gap in r²SCAN is usually too narrow, so it needn't be nearer the real one than the gap without."], "structure": {"cell": {"a": 6.08, "c": 14.73}, "sites": [["Ba", "6c", 0, 0, 0.251], ["Bi", "3a", 0, 0, 0], ["Sb", "3b", 0, 0, 0.5], ["O", "18f", 0.027, 0.4679, 0.2448]], "relaxed_in": "r²SCAN", "starting_structure": "a measured one from the Crystallography Open Database"}, "values": {"trapping_energy_eV": 0.0}, "ground_state": {"method": "r²SCAN", "program": "our DFT code", "energy_above_hull_meV_per_atom": 0, "magnetic_order": "none"}, "notes_on_the_results": {"notes": ["The supercell has 60 atoms, and its images lie 10.4 Å apart. In that cell, at one mean-value k-point, away from Γ, VASP relaxed three starting distortions with PBEsol, in which none bound the hole, and then the likeliest of them with r²SCAN. In r²SCAN, at that k-point, the undistorted cell's highest filled orbital is 73% on O, 21% on Bi and 6% on Sb, counting only what lies within spheres about the atoms.", "No self-trapped hole was found. From the likeliest starting structure it spread too far to count as localised in both functionals, even when the forces that it exerts on the atoms were artificially increased. So the trapping energy is given as 0. A large polaron, wider than the cell, isn't ruled out.", "The remaining notes are on the crystal's structure and ground state.", "Without spin–orbit coupling, a wide gap in r²SCAN of an oxide of Bi is typically within about 10% of the measured edge of absorption."]}, "run_times": {"this_property": ["Our DFT code, r²SCAN single point (10 atoms, 4×4×4 k-mesh): 6 s on 4 vCPUs (AMD EPYC).", "Our DFT code, r²SCAN DFPT Γ-point phonons, permittivity and Born charges with their ground state (10 atoms, 4×4×4 k-mesh, further k-points of its own for the field's response): 26 s on 16 vCPUs (AMD EPYC).", "pydefect, finite-size charge corrections, 2 runs: 3 s each on 4 vCPUs (AMD EPYC)."]}}